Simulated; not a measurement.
{"formula": "AgCd2IO6", "space_group": "R3", "property": "electric field gradients and quadrupole couplings", "method": {"name": "r²SCAN", "program": "dft", "known_error": "In our tests on 74 crystals, 83 quadrupole couplings of various elements lay typically 10% from the measured ones, and within 25% four times in five, though small ones can be far off."}, "notes": ["The gradients are for atoms at rest. Vzz is the tensor's principal value of largest size. A coupling is the size of eQVzz/h, for the isotope's tabulated quadrupole moment Q (Stone, IAEA, INDC(NDS)-0833, 2021). A site's number counts its element's sites in the structure's order.", "Spin–orbit coupling is left out, which can move the gradients at and beside I. In our tests it moved some heavy elements' by next to nothing, and Bi's in Bi₂Se₃ by over half.", "The remaining notes are on the crystal's structure and ground state.", "r²SCAN puts Cu's and Ag's filled d levels too high, so such a compound's gap is typically 0.8 to 1.5 eV too narrow, and can close."], "values": {"sites": {"Ag": {"Vzz_1e21_V_per_m2": 4.97, "asymmetry": 0.0}, "Cd1": {"Vzz_1e21_V_per_m2": 10.8, "asymmetry": 0.0}, "Cd2": {"Vzz_1e21_V_per_m2": 3.93, "asymmetry": 0.0}, "I": {"Vzz_1e21_V_per_m2": 1.2, "asymmetry": 0.0, "Vzz_axis": "along c", "isotope": "127I", "quadrupole_coupling_size_MHz": 20.0, "highest_NQR_line_MHz": 5.99}, "O1": {"Vzz_1e21_V_per_m2": 14.9, "asymmetry": 0.33, "isotope": "17O", "quadrupole_coupling_size_MHz": 9.25, "highest_NQR_line_MHz": 2.72}, "O2": {"Vzz_1e21_V_per_m2": 13.3, "asymmetry": 0.34, "isotope": "17O", "quadrupole_coupling_size_MHz": 8.24, "highest_NQR_line_MHz": 2.42}}}, "structure": {"cell": {"a": 5.652, "c": 14.612}, "sites": [["Ag", "3a", 0, 0, 0], ["Cd", "3a", 0, 0, 0.2178], ["Cd", "3a", 0, 0, 0.7369], ["I", "3a", 0, 0, 0.5227], ["O", "9b", 0.0628, 0.3745, 0.119], ["O", "9b", 0.0697, 0.671, 0.2698]], "relaxed_in": "r²SCAN", "starting_structure": "a calculated one from the Alexandria database"}, "ground_state": {"method": "r²SCAN", "program": "dft", "energy_above_hull_meV_per_atom": 5, "magnetic_order": "none"}, "notes_on_the_results": {"notes": ["By Löwdin's projections, I's p orbital along the axis of Vzz holds 0.84 electrons, and the two across it 0.84 each on average. These counts move charge from anions to cations, so they compare only between sites with like neighbours, and to about 0.03 electron. In our tests an imbalance of under 0.2 electron followed the gradient poorly."]}, "run_times": {"this_property": ["r²SCAN single point with electric field gradients (10 atoms, 7×7×7 k-mesh): 23 s on 4 vCPUs (Intel Xeon).", "r²SCAN single point (10 atoms, 7×7×7 k-mesh): 28 s on 4 vCPUs (Intel Xeon).", "Together these used 3.4 vCPU-minutes."]}}